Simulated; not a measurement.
{"formula": "InSbS", "space_group": "C2/m", "property": "point defect", "of": {"defect": "N on S's site"}, "method": {"name": "HSE06 supercell at one k-point, with the atoms held where r²SCAN+rVV10 left them after a search in PBEsol, and corrected for its size", "program": "VASP 6.6.1, with our DFT code for the band gap and the permittivities, and pydefect 0.10.1 for the correction", "known_error": "Only two deep acceptors' levels were checked, which were 0.06 and 0.13 eV deeper than measured."}, "notes": ["Charges from +3 to −1 were calculated, in a supercell of 48 atoms whose images lie 11.2 Å apart. There, at one mean-value k-point, away from Γ, VASP relaxed 17 defect structures with PBEsol, and then, with r²SCAN+rVV10, the best at each charge that the defect held. A relaxation stops, often at its first step in the second functional, once it is predicted to gain under 4 meV more in the first or 8 meV in the second, and that gain is counted. One that runs out of steps may have up to 50 meV left. The size correction (after Kumagai and Oba) uses a static permittivity of 7.8 to 12.8 by axis.", "Only the nearest neighbours are listed, so longer bonds may be left out.", "The remaining notes are on the crystal's structure and ground state.", "Without spin–orbit coupling, a narrow gap in r²SCAN+rVV10 of a compound of Sb, Te, Hg or Tl can be too wide as well as too narrow."], "caution": "Some of these results are doubtful; see the notes after them.", "structure": {"cell": {"a": 12.235, "b": 3.984, "c": 7.87, "beta": 112.81}, "sites": [["In", "4i", 0.176, 0, 0.1063], ["Sb", "4i", 0.1584, 0, 0.448], ["S", "4i", 0.3891, 0, 0.1122]], "relaxed_in": "r²SCAN+rVV10", "starting_structure": "a calculated one from the Alexandria database"}, "values": {"host_band_gap_eV": 1.41, "stable_charges": [0, -1], "transition_levels": [{"charges": "0/-1", "above_valence_band_eV": null, "below_conduction_band_eV": null}]}, "ground_state": {"method": "r²SCAN+rVV10", "program": "our DFT code", "energy_above_hull_meV_per_atom": 57, "magnetic_order": "none"}, "notes_on_the_results": {"notes": ["VASP then ran HSE06 on three of the defect's structures and on the perfect cell, with the atoms held. Those are the states that were stable in r²SCAN or might become so, and the hybrid hasn't tested any other charge. The valence-band top is the perfect cell's highest level, moved by r²SCAN's step from its k-point to the true top, and the gap of 1.4 eV is HSE06's by our DFT code. These values leave out spin–orbit coupling, which narrows the ground state's gap by 0.06 eV.", "A carrier is widely spread in the hybrid. In so small a cell its exchange with itself and the size correction then make its level too deep, so that isn't settled. In our tests such acceptors came out 0.15 to 0.35 eV deeper than measured.", "As the Fermi level rises through the gap, the defect's charge goes from 0 to −1. (0/−1) isn't settled, and came out 0.16 eV above the valence-band top and 1.25 eV below the conduction-band bottom. No positive state was found to be stable in the gap (though the crossing (+1/0) lies only 0.25 eV inside the valence band).", "Counting from the valence-band top, the study from r²SCAN+rVV10's energies, in the same gap, has (0/−1) shallow, about 0.07 eV from the valence-band top by a hydrogen-like model.", "At a charge of −1, it has 3 In at 2.13 to 2.16 Å, where S had 3 In at 2.55 to 2.59 Å, and lies 0.4 Å off the site. At a charge of 0, with one unpaired electron, it has 3 In at 2.13 to 2.16 Å, where S had 3 In at 2.55 to 2.59 Å, and lies 0.5 Å off the site.", "At a charge of 0 a carrier has a wide orbital, which in so small a cell gains up to 0.09 eV too much by exchange with itself, so it may be bound that much less.", "At a charge of +3 at least one starting structure didn't settle, or rearranged the whole cell, and is left out.", "The remaining notes are on the crystal's structure and ground state.", "The crystal lies 57 meV per atom above another structure of this formula, one from our own calculations in space group Pnma."]}, "run_times": {"this_property": ["Our DFT code, r²SCAN single point, 2 runs (6 atoms): 3 s (60 k-points) and 10 s (240 k-points) on 4 vCPUs.", "Our DFT code, r²SCAN single point with band energies (6 atoms, 60 k-points, bands at 114 k-points): 4 s on 16 vCPUs (AMD EPYC).", "Our DFT code, r²SCAN single point with band energies, 4 runs (6 atoms): from 3 s (60 k-points, bands at 11 k-points) to 12 s (108 k-points, bands at 4 k-points) on 4 vCPUs, summing to 24 s.", "Our DFT code, HSE06 single point with band energies (6 atoms, 108 k-points, bands at 5 k-points): 82 s on 16 vCPUs (AMD EPYC).", "Our DFT code, r²SCAN DFPT Γ-point phonons, permittivity and Born charges with their ground state (6 atoms, 108 k-points, further k-points of its own for the field's response): 32 s on 16 vCPUs (AMD EPYC).", "pydefect, finite-size charge corrections, 21 runs: 2 to 4 s each on 4 vCPUs, summing to 50 s.", "Its runs, timed or not, include those on the perfect crystal, and the semilocal search for the defect's structures."]}}